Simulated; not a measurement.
{"formula": "Ba2Ti3Ir4O18", "space_group": "P2_1/c", "property": "band gap", "method": {"name": "HSE06, without phonons or spin–orbit coupling", "program": "The DFT code (and the DFT code for the ground state's spin–orbit coupling)", "known_error": "In our one test on a magnet of a 4d or 5d metal HSE06's gap was about 2 eV wider than the measured one, and in 44 magnetic insulators of 3d metals it missed by 0.7 eV on average."}, "notes": ["Whether the gap is direct is judged in the zone of the magnetic cell, which is twice as large as the crystal's primitive cell and folds its bands.", "Spin–orbit coupling, which is left out, may change this gap.", "An atomic sphere holds only a third to three quarters of a 4d or 5d ion's spin.", "The remaining notes are on the crystal's structure and ground state.", "The magnetic orders were compared without spin–orbit coupling, which is strong on Ir, and can change which is lowest.", "r²SCAN can choose the wrong magnetic order, or give one to a crystal that really has none."], "caution": "Some of these results are doubtful; see the notes after them.", "values": {"band_gap_eV": 1.5, "gap_type": "direct", "least_direct_gap_eV": 1.5, "band_gap_with_spin_orbit_eV": null, "sizes_of_the_largest_moments_within_atomic_spheres_μB": {"Ir": 0.69, "O": 0.15}}, "structure": {"cell": {"a": 9.812, "b": 10.056, "c": 7.076, "beta": 110.68}, "sites": [["Ba", "4e", 0.196, 0.09, 0.6325], ["Ti", "2a", 0, 0, 0], ["Ti", "4e", 0.3862, 0.0115, 0.2662], ["Ir", "4e", 0.1146, 0.7491, 0.7308], ["Ir", "4e", 0.492, 0.7456, 0.4964], ["O", "4e", 0.0221, 0.5881, 0.2667], ["O", "4e", 0.0671, 0.165, 0.9136], ["O", "4e", 0.1054, 0.6652, 0.9771], ["O", "4e", 0.1944, 0.5682, 0.6687], ["O", "4e", 0.3029, 0.6915, 0.3602], ["O", "4e", 0.3236, 0.1736, 0.3604], ["O", "4e", 0.4025, 0.0879, 0.0441], ["O", "4e", 0.4177, 0.5782, 0.0506], ["O", "4e", 0.495, 0.6583, 0.7505]], "relaxed_in": "r²SCAN", "starting_structure": "a guess, made by putting other elements into another crystal's structure, and relaxing or resizing it with learned potentials"}, "ground_state": {"method": "r²SCAN", "program": "The DFT code, and the DFT code for spin–orbit coupling, in r²SCAN's locally collinear form", "energy_above_hull_meV_per_atom": 3, "band_gap_eV": 0.41, "band_gap_with_spin_orbit_eV": 0.34, "magnetic_order": "antiferromagnetic"}, "notes_on_the_results": {"notes": ["HSE06 can hold up moments and open a false gap in a compound of a 4d or 5d metal that is really a metal, as many ruthenates and molybdates are.", "HSE06 with spin–orbit coupling isn't set up here for magnets. The change that the coupling makes in r²SCAN would leave a gap of 1.42 eV, but what it does to this partly filled shell there needn't hold in HSE06.", "The remaining notes are on the crystal's structure and ground state.", "By the formula's charges, its Ir has four 5d electrons, and in an octahedron spin–orbit coupling usually leaves such an ion with no moment (J = 0). So the real crystal may well have no moments on Ir, and no order of them. In our tests K₂OsBr₆ and Ba₂YIrO₆ kept their moments even with the coupling, though both are really non-magnetic (Warzanowski et al., doi:10.1103/PhysRevB.108.125120, 2023; and Hammerath et al., arXiv:1707.06027, 2017).", "The two runs' gaps are 0.34 eV with the coupling and 0.42 eV without it. The gap with the coupling is given as it stands, so its difference from the ground state's own gap includes the change of PAW data. The spins' common axis was held where it started, and another may be lower in energy.", "With spin–orbit coupling, Ir's spin density can point many ways within each atom, and r²SCAN has no unique form for that. The run with it takes the locally collinear form, which follows the spin's direction at each point. The gap and Ir's spin can depend strongly on that choice, and on the code. The projected form, which is the DFT code's default and takes only the spin along one axis, tends to give narrower gaps, and the multicollinear form wider ones. None is known to be the most accurate."]}, "run_times": {"this_property": ["HSE06 single point with band energies (108 atoms, 4 k-points, bands at 3 k-points, spin-polarised): 2.5 min on 32 vCPUs (AMD EPYC)."]}}